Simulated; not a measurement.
{"formula": "CaPbTeO6", "space_group": "P312", "property": "relaxed structure and formation energy", "method": {"name": "r²SCAN", "program": "dft", "known_error": "On oxides and halides in our tests, it missed measured formation enthalpies by 0.07 eV per atom and volumes by 1% on average. Its competing phases and elements may have used any of our builds. Put on one zero, their energies agreed within 0.13 meV per atom in nine of ten, but about one magnetic run in fifty ended in another state."}, "notes": ["A learned potential took the relaxation's first steps, and DFT finished it. No distortion of lower symmetry was looked for, except any that an order of spins or orbitals brings, so the crystal may be unstable against one.", "The values with spin–orbit coupling rest on a further run, with no atom moved. All the others leave it out. In our tests on four compounds of Pb, formation energies lay 0.12 eV per atom below measured enthalpies on average without the coupling, and 0.03 below with it.", "The hull is built from a list of measured and predicted phases of these elements, in the same method. Most of those were relaxed by a learned potential and then loosely by DFT, which in a few left the potential's cell as it was.", "Without spin–orbit coupling, which lowers free atoms of Tl, Pb, Bi and Po, the cohesive energy is too high.", "The formation energy is relative to fcc Ca, fcc Pb, trigonal Te and O₂ molecules.", "The gap in r²SCAN is typically 20 to 30% too narrow, by our tests."], "values": {"formation_energy_eV_per_atom": -1.631, "energy_above_hull_meV_per_atom": 7, "cohesive_energy_eV_per_atom": 4.32, "band_gap_eV": 2.31, "gap_is_direct": false, "least_direct_gap_eV": 2.53, "density_g_per_cm3": 6.19, "volume_Å3_per_atom": 14.04, "magnetic_order": "none", "formation_energy_with_spin_orbit_eV_per_atom": -1.596, "band_gap_with_spin_orbit_eV": 2.32, "least_direct_gap_with_spin_orbit_eV": 2.52, "dimensions_of_bonding": 3, "is_polar": false, "nearest_neighbours_Å": {"Te–O": 1.94, "Pb–O": 2.17, "Ca–O": 2.41}, "neighbours": {"Ca": "6 O at 2.41 Å [CaO₆ octahedron, angles 85 to 95°]", "Pb": "6 O at 2.17 Å [PbO₆ octahedron, angles 76 to 97°]", "Te": "6 O at 1.94 Å [TeO₆ octahedron]", "O": "1 Te at 1.94 Å, 1 Pb at 2.17 Å and 1 Ca at 2.41 Å"}, "shortest_distances_of_other_pairs_Å": {"Ca–Pb": 3.99}, "lowest_mixture_of_other_formulas": [{"formula": "CaTeO4", "space_group": "Pbcn", "share_of_atoms": 0.667, "formation_energy_eV_per_atom": -1.963, "structure_is_from": "the Materials Project"}, {"formula": "PbO2", "space_group": "P4_2/mnm", "share_of_atoms": 0.333, "formation_energy_eV_per_atom": -0.964, "structure_is_from": "the Materials Project"}], "energy_above_that_mixture_meV_per_atom": -1}, "structure": {"cell": {"a": 5.417, "c": 4.971}, "sites": [["Ca", "1a", 0, 0, 0], ["Pb", "1d", "1/3", "2/3", 0.5], ["Te", "1f", "2/3", "1/3", 0.5], ["O", "6l", 0.3786, 0.0322, 0.7214]], "relaxed_in": "r²SCAN", "before_relaxation": {"source": "a calculated one, made by putting other elements into a structure from the Materials Project or the Crystallography Open Database and relaxing it with the learned potential PET-OMat", "space_group": "P312", "cell": {"a": 5.478, "c": 5.061}, "sites": [["Ca", "1a", 0, 0, 0], ["Pb", "1d", "1/3", "2/3", 0.5], ["Te", "1f", "2/3", "1/3", 0.5], ["O", "6l", 0.3785, 0.0323, 0.7218]]}}, "notes_on_the_results": {"notes": ["Through its 6 O, Ca shares corners with 6 Pb and 6 Te. Through its 6 O, Pb shares edges with 3 Te, and corners with 6 Ca. Through its 6 O, Te shares edges with 3 Pb, and corners with 6 Ca.", "The crystal lies 7 meV per atom above another structure of this formula, one from Alexandria in space group P-31c. That structure has a formation energy of −1.638 eV per atom and 14.0 Å³ per atom, and is listed with 18 atoms in its primitive cell. On its own mesh of k-points, that structure's gap is 2.3 eV in r²SCAN.", "The relaxed crystal is itself among the listed phases, one from OQMD.", "No moments survive from a start with parallel spins.", "The band gap is indirect, from a point near k = (0.66, −0.32, 0.21) to Γ. The least direct gap lies at Γ. Here k is in the reciprocal axes of the conventional cell."]}, "run_times": {"relaxation_and_ground_state": ["r²SCAN single point, 3 runs (9 atoms): from 7 s (4×4×4 k-mesh) to 19 s (392 k-points) on 4 vCPUs (Intel Xeon), summing to 40 s.", "r²SCAN relaxation (9 atoms, 81 k-points, 6 steps): 13 s on 4 vCPUs (Intel Xeon).", "r²SCAN single point with band energies, 3 runs (9 atoms, 81 k-points): from 7 s (bands at 12 k-points) to 22 s (bands at 82 k-points) on 4 vCPUs (Intel Xeon), summing to 40 s.", "r²SCAN+SOC single point with band energies (9 atoms, 4×4×4 k-mesh, bands at 11 k-points): 19 s on 4 vCPUs (Intel Xeon).", "Together these used 7.5 vCPU-minutes."]}}